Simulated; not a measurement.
{"formula": "Tl2CS3", "space_group": "C2/c", "property": "large polarons", "method": {"name": "r²SCAN+rVV10, by Fröhlich's model and Feynman's solution of it, from the band masses, the Born charges and the vibrations at Γ, with the response to a field in r²SCAN", "program": "dft", "known_error": "In our tests on six simple semiconductors and halides, the electrons' coupling lay within 20% of the value that follows from measurements in five (listed by Devreese, arXiv:cond-mat/0004497) and was half of it in CuCl (whose measured phonon we took from memory), and holes, edges of d or f bands and compounds of Pb, Bi or Po weren't tested."}, "notes": ["Spin–orbit coupling is left out. Where an edge is made of the levels of Tl, other than s levels, it can change that carrier's mass severalfold, and the other values change with the mass.", "Masses are in electron masses, at the polar phonons' energy from each band edge, and α is the Fröhlich coupling. The model leaves out short-range forces, which can trap a carrier whatever its α.", "Here k is in the reciprocal vectors of the cell that is given.", "The remaining notes are on the crystal's structure and ground state.", "The gap in r²SCAN+rVV10 is typically 20 to 30% too narrow, by our tests."], "caution": "The crystal's structure or ground state is in some doubt; see the notes after the results.", "structure": {"cell": {"a": 11.363, "b": 6.228, "c": 9.117, "beta": 118.25}, "sites": [["Tl", "8f", 0.1614, 0.3239, 0.1299], ["C", "4e", 0, 0.9544, 0.25], ["S", "4e", 0, 0.6782, 0.25], ["S", "8f", 0.1127, 0.0936, 0.4212]], "relaxed_in": "r²SCAN+rVV10", "starting_structure": "a calculated one from the Materials Project"}, "values": {"electron_frohlich_coupling": 2.14, "electron_polaron_binding_meV": 38, "electron_polaron_mass_m_e": 1.0, "hole_frohlich_coupling": null, "hole_polaron_binding_meV": null, "hole_polaron_mass_m_e": null, "mean_longitudinal_polar_phonon_meV": 17}, "ground_state": {"method": "r²SCAN+rVV10", "program": "dft", "energy_above_hull_meV_per_atom": 90, "magnetic_order": "none"}, "notes_on_the_results": {"notes": ["ε∞ is 7.16 and ε₀ is 19.5, and 1/ε∞ − 1/ε₀, as a mean over directions, is 0.0883. The longitudinal polar modes that screen most lie between 15 and 19 meV.", "Electrons, at a point near k = (0.48, 0.27, −0.53): the conductivity mass is 0.67, and α uses ⟨√m⟩² = 0.70. Summed over the polar modes, α is 2.14, and with a mean phonon of 17 meV the length √(ħ/2mω) is 17.7 Å. The polaron is bound by 38.3 meV, and its mass is 1.0.", "Holes, at a point near k = (0.19, 0.44, 0.21): the conductivity mass is 0.90, and α uses ⟨√m⟩² = 0.97. Summed over the polar modes, α is 2.55, and with a mean phonon of 17 meV the length √(ħ/2mω) is 15.1 Å. The polaron is bound by 45.5 meV, and its mass is 1.6. By direction and band, the masses run from about 0.54 to 1.9 or more, so one mass stands for them only roughly. None of these numbers for the holes counts as a value, since in r²SCAN+rVV10 another valley at a point near k = (0, 0.61, 0), or a flat stretch of the band, lies within 0.05 eV of their edge, and the model leaves that out.", "The remaining notes are on the crystal's structure and ground state.", "The crystal's relaxation moved far from the starting structure."]}, "run_times": {"this_property": ["r²SCAN+rVV10 finite-difference Γ-point phonons with their ground state (12 atoms, 60 k-points): 67 s on 16 vCPUs (AMD EPYC).", "r²SCAN DFPT permittivity and Born charges with their ground state (12 atoms, 60 k-points, further k-points of its own for the field's response): 20 s on 16 vCPUs (AMD EPYC).", "r²SCAN+rVV10 single point with band energies, 2 runs (12 atoms, 32 k-points, bands at 393 k-points): 14 to 15 s each on 16 vCPUs (AMD EPYC).", "r²SCAN+rVV10 single point with band energies, 3 runs (12 atoms, 32 k-points): from 6 s (bands at 14 k-points) to 10 s (bands at 5 k-points) on 4 vCPUs (Intel Xeon), summing to 22 s.", "Together these used 32 vCPU-minutes."]}}